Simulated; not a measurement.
{"formula": "Mn3Si", "space_group": "Fm-3m", "property": "pair of antisites", "of": {"defect": "Mn and Si on each other's sites", "charge": 0}, "method": {"name": "r²SCAN supercell, relaxed in a fixed cell", "program": "dft", "known_error": "It wasn't checked against measurement; in seven tests a larger cell changed it by up to 0.34 eV, and may change it by more where the two atoms aren't neighbours or leave their sites."}, "notes": ["Two nearby atoms of unlike elements, from among Mn and Si, were exchanged in a ferrimagnetic supercell of 64 atoms that repeats every 9.8 Å, and all atoms were relaxed in the fixed cell.", "An element's sites are numbered in the order in which the structure lists them.", "The remaining notes are on the crystal's structure and ground state.", "A real form can lie above another if it is made at high pressure or temperature. DFT can also misrank two forms, as r²SCAN puts rutile above anatase, and hcp Co above bcc.", "r²SCAN can give a metal moments that are too large, or that the real one lacks, and can choose the wrong order.", "r²SCAN's large moments on Mn made several metals' volumes over 5% too large in our tests."], "caution": "The crystal's structure or ground state is in some doubt; see the notes after the results.", "values": {"energy_to_exchange_two_nearby_atoms_eV": 1.42}, "structure": {"cell": {"a": 5.645}, "sites": [["Mn", "4a", 0, 0, 0], ["Mn", "8c", 0.25, 0.25, 0.25], ["Si", "4b", 0.5, 0.5, 0.5]], "relaxed_in": "r²SCAN", "starting_structure": "a measured one from the Crystallography Open Database"}, "ground_state": {"method": "r²SCAN", "program": "dft", "energy_above_hull_meV_per_atom": 80, "magnetic_order": "ferrimagnetic"}, "notes_on_the_results": {"notes": ["The cheapest pair is Mn1–Si (2.82 Å), whose exchange takes 1.42 eV.", "The mean distance to the atoms that were nearest to each site goes from 2.44 to 2.40 Å with Si on Mn1's site (8 Mn) and from 2.44 to 2.47 Å with Mn on Si's site (8 Mn).", "The exchanged atoms' moments: Mn +3.3 μB, against +3.1 on its own site. Each is counted in a sphere whose size follows the atom's shortest bond, so part of a change can come from that.", "A learned potential (PET-OMat) gave DFT its first guess, and found no other low minimum by pushing the atoms around this pair, leaving aside any in which it goes back. A further pair was relaxed only with that potential, which puts Mn2–Si (2.44 Å) higher, though it can misrank them.", "The remaining notes are on the crystal's structure and ground state.", "The crystal lies 80 meV per atom above another structure of this formula, one from our own calculations in space group I4/mmm."]}, "run_times": {"this_property": ["The learned potential PET-OMat, relaxations of a supercell with an antisite pair (64 atoms, 2 defect positions): 15 s on 16 vCPUs (Intel Xeon).", "r²SCAN relaxation in a fixed cell, 2 runs (64 atoms, 3×3×3 k-mesh, spin-polarised): 87 s (4 steps) and 2.7 min (8 steps) on 16 vCPUs (AMD EPYC).", "r²SCAN single point, 2 runs (64 atoms, spin-polarised): 71 s (3×3×3 k-mesh) and 3.7 min (6×6×6 k-mesh) on 16 vCPUs (AMD EPYC).", "r²SCAN single point, 2 runs (4 atoms, spin-polarised): 6 s (432 k-points) and 11 s (3,456 k-points) on 4 vCPUs (AMD EPYC).", "Together these used 2.5 vCPU-hours.", "Its runs, timed or not, include those on the perfect crystal."]}}